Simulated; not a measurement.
{"material": "amorphous SiO₂/largely crystalline HfO₂ with an oxide layer of Na", "family": "dipole layers between amorphous silica and largely crystalline hafnia", "design": {"dopant": "Na", "codopant": null, "share": 50}, "added_cations_1e14_per_cm2": {"Na": 7.26}, "method": "Learned potentials made this structure. NEP89 quenched the two films, and PET-MAD relaxed them, and then, with every mass set to 25 u, melted the middle of the stack at 5000 K, held it at 3200 K for 4.5 ps, cooled it to 1400 K in 9 ps and then to 100 K, and relaxed it. r²SCAN at 500 eV (PAW, Γ point, dipole correction) then relaxed it for up to 12 steps, towards 0.12 eV/Å. Atoms tagged 0 stayed where the potentials put them, and those tagged 2 moved as one body. The undoped stacks' and crystalline oxides' values were calculated beforehand in the DFT code, with the same PAW files. A threshold shift is the vacuum step of a blank, which is the same stack with a layer of HfO₂, less this stack's.", "check_against_measurements": "This method missed its check: for six elements, differences between mean shifts were 0.32 V off, where 0.25 was allowed and predicting no change gives 0.44. That supports a large change's direction, and not its size. The other quantities are unchecked. No measured shift was compared for Na.", "limits": "There is no silicon channel, gate metal or fixed charge, and the layer was put at the interface by hand. The potentials have no explicit long-range electrostatics. PET-MAD's energies favour large dipoles more than r²SCAN's do, so it probably exaggerates differences between layers. The slab's free faces can set its gap. The melt's height is fixed by an assumed volume for each oxide, which the added thickness mostly repeats.", "note": "This is one small glass. Its step scatters from glass to glass by 0.6 to 1.2 V, depending on the layer, so only the mean of many is a prediction. A state's shares are as the DFT code divides it among the atoms, and another division would give other shares.", "zero_of_the_shifts": "The blank only adds HfO₂ to HfO₂, which should shift nothing, yet its vacuum step lies 0.26 ± 0.05 V from that of the stack with no layer, for an unknown cause. So the zero of these shifts is unsure by about that much, and those from the blank were mostly more negative than the measured ones.", "threshold_shift_of_all_cells_V": {"mean": -1.595, "standard_error": 0.097, "cells": 127, "mean_from_the_stack_with_no_layer": -1.33}, "r2SCAN": {"vacuum_step_hafnia_less_silica_eV": 1.046, "slab_gap_eV": 2.401, "highest_filled_state_shares": {"O": 0.95, "Si": 0.0, "Hf": 0.04, "Na": 0.0}, "lowest_empty_state_shares": {"O": 0.53, "Si": 0.42, "Hf": 0.0, "Na": 0.05}, "threshold_shift_V": -1.843, "largest_force_left_eV_per_angstrom": 0.114, "dopants": {"Na": {"effective_coordination_number": 3.81, "oxygen_bond_angstrom": 2.368, "share_of_its_oxygens_on_Si": 0.71, "share_of_its_oxygens_on_Hf": 0.54}}, "Si_O_Si_bridges": 42, "oxygens_on_one_Si": 12, "O_O_bonds": 0}, "structure_from_the_learned_potentials": {"cell_angstrom": [10.5, 10.5, 28.0], "elements": "O Si O O Si O O O Si O O O Si Si O O Si O O Si Si Si O O O O O O O Si Si O O Si O Si Si O Si O O O O O O O Si O O Si O Si O Si O Si O O O Si O O O Si O O Si Si O O O O O O Hf O O Hf O Hf O Hf O O Hf O O O O O O Hf O O Hf Hf O O Hf O Hf O O O O O O Hf Hf Hf O Hf O Hf Hf O Hf O O O O Hf O O O Hf Hf O O Hf O O O Hf O O Hf O O O Hf O O O Na Na Na Na Na Na Na O O O Na O", "tags": "111010011110011110000000011011011100110100001000111110100110100100001011222122221211212122112121111122112111112221121122112212211222121112221221111111111111", "positions_angstrom": [[3.228, 6.29, 15.456], [0.899, 9.473, 13.957], [5.987, 6.241, 9.079], [5.727, 4.44, 7.245], [4.974, 0.537, 15.575], [9.86, 3.636, 5.845], [4.069, 10.345, 7.584], [7.473, 7.878, 10.457], [2.036, 1.786, 10.773], [7.046, 4.018, 9.714], [6.424, 0.107, 15.135], [3.89, 1.062, 5.242], [5.192, 7.603, 6.029], [6.19, 1.302, 10.907], [1.094, 5.715, 10.187], [3.472, 5.383, 8.749], [2.075, 6.197, 9.011], [2.062, 2.992, 5.594], [9.553, 6.292, 6.003], [6.739, 4.906, 8.403], [4.602, 10.347, 6.039], [10.162, 10.208, 6.471], [0.714, 2.523, 7.782], [4.682, 3.587, 5.157], [3.867, 2.398, 7.5], [8.91, 1.087, 14.253], [2.442, 1.064, 12.15], [0.279, 1.008, 5.674], [8.896, 2.277, 8.874], [8.408, 8.597, 9.297], [3.622, 2.554, 5.88], [3.097, 7.516, 9.59], [5.096, 1.895, 11.845], [7.758, 9.146, 11.527], [6.201, 0.14, 6.206], [4.479, 6.776, 8.873], [1.901, 7.204, 15.383], [0.548, 1.288, 10.229], [4.22, 1.172, 8.526], [3.026, 1.209, 9.637], [7.399, 4.626, 5.269], [4.439, 8.884, 5.331], [8.222, 4.952, 7.716], [5.248, 6.187, 5.235], [5.638, 1.264, 9.316], [1.017, 6.368, 7.711], [5.783, 4.693, 5.653], [9.318, 7.638, 8.339], [0.459, 5.046, 12.693], [0.594, 4.529, 11.238], [3.904, 0.485, 14.316], [2.576, 1.354, 13.808], [0.556, 9.382, 12.422], [8.778, 4.847, 6.17], [6.527, 10.213, 11.304], [7.301, 9.563, 6.709], [8.658, 9.953, 5.93], [1.828, 3.382, 10.985], [4.715, 2.024, 16.24], [10.303, 7.266, 7.095], [7.69, 2.004, 11.102], [10.142, 0.188, 8.025], [4.367, 7.405, 7.4], [8.341, 3.127, 10.136], [7.586, 9.566, 8.312], [0.325, 8.695, 6.441], [10.347, 1.604, 8.793], [0.586, 2.57, 6.166], [9.637, 3.897, 10.72], [6.732, 8.081, 6.306], [9.054, 9.585, 10.474], [2.629, 2.899, 14.072], [8.695, 9.391, 20.828], [5.196, 6.668, 21.028], [1.697, 8.142, 22.413], [10.401, 5.275, 19.124], [3.438, 1.746, 22.837], [10.442, 0.306, 21.307], [5.189, 4.139, 20.831], [10.443, 5.555, 21.314], [4.481, 10.175, 16.885], [5.198, 8.141, 22.418], [5.285, 7.693, 17.208], [9.316, 2.862, 16.905], [6.944, 0.304, 21.314], [10.425, 8.026, 18.72], [6.942, 1.744, 22.842], [1.626, 0.046, 17.305], [10.446, 9.437, 22.78], [1.694, 6.668, 21.025], [0.462, 6.423, 15.345], [8.753, 3.846, 18.6], [1.692, 1.418, 21.021], [8.042, 8.874, 13.048], [8.69, 2.891, 22.418], [8.594, 9.296, 18.62], [2.106, 8.387, 14.294], [8.634, 5.379, 17.204], [5.23, 9.192, 18.693], [1.689, 2.55, 17.134], [1.69, 2.89, 22.414], [6.949, 9.438, 22.791], [10.179, 9.022, 14.899], [10.361, 0.023, 19.183], [3.445, 6.998, 22.837], [8.879, 0.069, 16.993], [3.488, 5.302, 19.207], [6.959, 6.613, 17.645], [10.458, 1.369, 17.555], [8.42, 9.987, 14.984], [10.442, 1.743, 22.838], [3.444, 5.555, 21.312], [8.695, 6.668, 21.026], [3.57, 6.518, 17.543], [1.688, 3.924, 18.745], [8.693, 1.421, 21.025], [10.347, 6.508, 17.372], [1.339, 0.506, 14.407], [3.448, 9.44, 22.789], [10.447, 6.995, 22.842], [10.486, 2.703, 19.11], [5.349, 3.894, 18.772], [5.201, 9.388, 20.832], [5.194, 1.417, 21.028], [6.962, 2.858, 18.41], [8.697, 8.142, 22.415], [6.943, 5.553, 21.316], [8.473, 7.883, 17.024], [1.85, 7.828, 16.943], [3.443, 0.304, 21.311], [6.933, 4.186, 22.792], [1.7, 9.389, 20.828], [3.489, 0.074, 19.211], [5.19, 2.892, 22.417], [3.422, 8.048, 18.927], [6.942, 5.304, 19.221], [3.248, 1.276, 17.594], [8.684, 4.14, 20.834], [6.947, 6.994, 22.843], [1.69, 4.139, 20.831], [1.656, 9.106, 18.697], [10.435, 4.186, 22.788], [3.439, 4.189, 22.789], [6.871, 10.45, 19.097], [1.051, 9.165, 10.386], [3.75, 4.037, 15.592], [4.544, 10.084, 12.446], [3.875, 3.649, 12.328], [9.933, 7.075, 13.361], [0.62, 4.048, 14.778], [7.392, 2.143, 16.158], [6.953, 7.983, 19.082], [3.591, 2.815, 18.821], [5.234, 5.137, 17.192], [9.738, 0.835, 12.232], [1.687, 5.332, 17.377]]}, "structure_after_r2SCAN": {"cell_angstrom": [10.5, 10.5, 28.0], "elements": "O Si O O Si O O O Si O O O Si Si O O Si O O Si Si Si O O O O O O O Si Si O O Si O Si Si O Si O O O O O O O Si O O Si O Si O Si O Si O O O Si O O O Si O O Si Si O O O O O O Hf O O Hf O Hf O Hf O O Hf O O O O O O Hf O O Hf Hf O O Hf O Hf O O O O O O Hf Hf Hf O Hf O Hf Hf O Hf O O O O Hf O O O Hf Hf O O Hf O O O Hf O O Hf O O O Hf O O O Na Na Na Na Na Na Na O O O Na O", "tags": "111010011110011110000000011011011100110100001000111110100110100100001011222122221211212122112121111122112111112221121122112212211222121112221221111111111111", "positions_angstrom": [[2.89, 6.034, 15.52], [0.649, 9.253, 14.014], [5.983, 6.239, 9.075], [5.727, 4.44, 7.245], [4.664, 0.249, 15.675], [9.86, 3.636, 5.845], [4.069, 10.345, 7.584], [7.495, 7.837, 10.42], [2.024, 1.731, 10.771], [7.06, 4.022, 9.708], [6.092, -0.243, 15.183], [3.89, 1.062, 5.242], [5.192, 7.603, 6.029], [6.164, 1.267, 10.902], [1.108, 5.633, 10.164], [3.474, 5.38, 8.694], [2.078, 6.171, 9.012], [2.062, 2.992, 5.594], [9.553, 6.292, 6.003], [6.739, 4.906, 8.403], [4.602, 10.347, 6.039], [10.162, 10.208, 6.471], [0.714, 2.523, 7.782], [4.682, 3.587, 5.157], [3.867, 2.398, 7.5], [8.565, 0.887, 14.35], [2.315, 0.898, 12.104], [0.279, 1.008, 5.674], [8.889, 2.27, 8.87], [8.425, 8.605, 9.297], [3.622, 2.554, 5.88], [3.104, 7.485, 9.606], [5.082, 1.794, 11.895], [7.741, 9.091, 11.509], [6.201, 0.14, 6.206], [4.479, 6.776, 8.873], [1.588, 6.987, 15.465], [0.534, 1.267, 10.217], [4.22, 1.172, 8.526], [3.016, 1.195, 9.618], [7.399, 4.626, 5.269], [4.439, 8.884, 5.331], [8.222, 4.952, 7.716], [5.248, 6.187, 5.235], [5.63, 1.301, 9.308], [1.017, 6.368, 7.711], [5.783, 4.693, 5.653], [9.318, 7.638, 8.339], [0.49, 4.992, 12.704], [0.614, 4.474, 11.249], [3.674, 0.211, 14.338], [2.41, 1.112, 13.777], [0.244, 9.091, 12.493], [8.778, 4.847, 6.17], [6.545, 10.18, 11.194], [7.301, 9.563, 6.709], [8.658, 9.953, 5.93], [1.842, 3.326, 11.008], [4.438, 1.745, 16.303], [10.303, 7.266, 7.095], [7.653, 1.998, 11.1], [10.142, 0.188, 8.025], [4.367, 7.405, 7.4], [8.336, 3.106, 10.146], [7.586, 9.566, 8.312], [0.325, 8.695, 6.441], [10.347, 1.604, 8.793], [0.586, 2.57, 6.166], [9.647, 3.858, 10.726], [6.732, 8.081, 6.306], [9.044, 9.58, 10.49], [2.483, 2.654, 14.087], [8.35, 9.14, 20.904], [4.851, 6.417, 21.103], [1.352, 7.892, 22.489], [10.069, 5.042, 19.187], [3.093, 1.496, 22.913], [10.098, 0.055, 21.383], [4.844, 3.888, 20.907], [10.098, 5.304, 21.39], [4.135, 9.899, 16.956], [4.853, 7.891, 22.494], [4.941, 7.449, 17.296], [8.971, 2.634, 17.009], [6.599, 0.053, 21.39], [10.09, 7.791, 18.761], [6.597, 1.493, 22.918], [1.288, -0.186, 17.368], [10.101, 9.187, 22.856], [1.349, 6.417, 21.101], [0.135, 6.24, 15.397], [8.411, 3.623, 18.69], [1.348, 1.168, 21.097], [7.765, 8.764, 13.047], [8.345, 2.64, 22.494], [8.252, 9.063, 18.698], [1.831, 8.171, 14.382], [8.297, 5.159, 17.28], [4.89, 8.933, 18.789], [1.358, 2.321, 17.201], [1.345, 2.639, 22.49], [6.604, 9.187, 22.866], [9.927, 8.875, 14.982], [10.018, -0.22, 19.251], [3.1, 6.747, 22.913], [8.548, -0.142, 17.07], [3.127, 5.054, 19.269], [6.624, 6.382, 17.717], [10.13, 1.163, 17.657], [8.158, 9.774, 15.11], [10.097, 1.492, 22.914], [3.099, 5.304, 21.388], [8.35, 6.418, 21.102], [3.237, 6.277, 17.628], [1.351, 3.696, 18.819], [8.348, 1.17, 21.101], [10.009, 6.271, 17.441], [1.1, 0.319, 14.306], [3.103, 9.19, 22.864], [10.102, 6.745, 22.917], [10.154, 2.472, 19.207], [5.023, 3.655, 18.859], [4.856, 9.138, 20.908], [4.849, 1.166, 21.104], [6.626, 2.618, 18.499], [8.352, 7.891, 22.491], [6.598, 5.303, 21.391], [8.112, 7.685, 17.063], [1.546, 7.602, 17.015], [3.098, 0.054, 21.387], [6.588, 3.936, 22.868], [1.355, 9.138, 20.903], [3.138, -0.169, 19.27], [4.845, 2.641, 22.492], [3.077, 7.796, 19.012], [6.605, 5.062, 19.291], [2.916, 1.034, 17.662], [8.339, 3.89, 20.91], [6.603, 6.743, 22.918], [1.345, 3.888, 20.907], [1.322, 8.879, 18.775], [10.091, 3.935, 22.864], [3.094, 3.938, 22.865], [6.521, 10.202, 19.15], [1.208, 9.226, 10.626], [3.532, 3.791, 15.7], [5.299, 9.972, 13.044], [3.826, 3.517, 12.492], [9.777, 6.896, 13.344], [0.628, 3.971, 14.885], [7.052, 1.886, 16.304], [6.629, 7.732, 19.16], [3.27, 2.572, 18.865], [4.896, 4.89, 17.266], [9.704, 0.797, 12.477], [1.333, 5.083, 17.419]]}, "run_times": ["melt and quench of 2 cells with the learned potential PET-MAD, 64 runs (156 atoms): 2,113 to 5,849 s each on 4 vCPUs (AMD EPYC, Intel Xeon).", "r²SCAN relaxation, 127 runs (156 atoms): 108 to 734 s each on 16 vCPUs (AMD EPYC, Intel Xeon).", "HSE06 single point, 4 runs (156 atoms): 373 to 751 s each on 16 vCPUs (AMD EPYC, Intel Xeon)."]}